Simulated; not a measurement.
{"formula": "LiCaVF6", "space_group": "P312", "property": "band gap", "method": {"name": "HSE06, without phonons or spin–orbit coupling", "program": "dft", "known_error": "In our tests on 44 magnetic insulators of 3d metals, HSE06 missed the measured gap, mostly an edge of absorption, by 0.7 eV on average, and was usually too wide."}, "notes": ["The least direct gap is taken within one spin.", "Excitations within a partly filled d shell can absorb light far below this gap.", "The remaining notes are on the crystal's structure and ground state.", "r²SCAN+U can choose the wrong magnetic order, or give one to a crystal that really has none."], "caution": "The crystal's structure or ground state is in some doubt; see the notes after the results.", "values": {"band_gap_eV": 3.71, "gap_type": "indirect, but nearly direct", "valence_top_at": "M", "conduction_bottom_at": "Γ", "least_direct_gap_eV": 3.73, "least_direct_gap_at": "M", "sizes_of_the_largest_moments_within_atomic_spheres_μB": {"V": 1.55}}, "structure": {"cell": {"a": 5.126, "c": 4.901}, "sites": [["Li", "1a", 0, 0, 0], ["Ca", "1d", "1/3", "2/3", 0.5], ["V", "1e", "2/3", "1/3", 0], ["F", "6l", 0.3447, 0.026, 0.7794]], "relaxed_in": "r²SCAN+U (U = 1 eV on V)", "starting_structure": "a calculated one from the Alexandria database"}, "ground_state": {"method": "r²SCAN+U", "program": "dft", "energy_above_hull_meV_per_atom": 0, "band_gap_eV": 1.88, "magnetic_order": "ferromagnetic", "kind_of_order_is_decided_in_this_method": false}, "notes_on_the_results": {"notes": ["Both edges belong to the majority spin.", "The remaining notes are on the crystal's structure and ground state.", "The magnetic order is undecided, since the lowest states are too close to rank with confidence.", "The gap depends on the order: in r²SCAN+U and on the same k-points, another state, with opposed spins and no net moment, has a gap that is 0.07 eV wider."]}, "run_times": {"this_property": ["HSE06 single point with band energies (9 atoms, 80 k-points, bands at 3 k-points, spin-polarised): 34 s on 16 vCPUs (AMD EPYC)."]}}